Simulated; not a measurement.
{"formula": "Y2IrPd", "space_group": "Fm-3m", "property": "orbital make-up of the electronic states", "method": {"name": "r²SCAN, with Löwdin's projections of the states", "program": "our DFT code", "known_error": "In our tests on 61 crystals, our DFT code and VASP agreed within 0.05 eV on a centre and 1 point on a share nine times in ten, but another choice of orbitals often changes a share by 10 to 60% of itself, and typically moves a centre by 0.1 eV, or by 0.3 for an early metal's d and 0.7 for a metal's p."}, "notes": ["Our DFT code projects the states on free atoms' orbitals, made orthogonal by Löwdin's method, and our own script averages over energy, so counts and shares are approximate.", "A shell's centre is the mean energy of the middle 80% of its filled states, over all its element's atoms, and its marks are the means around their 10% and 90% points. Its count includes its share of the bonds, so a formally empty shell has one too.", "Energies are from the Fermi level, and states are counted down to −12 eV, or −17 for Y 4d. A shell may have gaps between its marks, so its centre is a mean and needn't be a level. Weight in a distant band can pull a mark far out, and the centre too.", "Densities of states are of both spins, and are converged to about 5%, except beside narrow peaks and in dips. Those at the Fermi level are averaged over about 0.1 eV, so beside a steep edge they take in its tail.", "The rest of the states lies in shells that aren't named, such as most elements' outer s, or in no orbital, as between the atoms. Most metals' empty p shells aren't projected on, so their neighbours' counts and shares take in part of that weight.", "The d shell of Y is wide enough to take in part of the neighbours' states, so its weight in the filled states and at the Fermi level can be too high.", "These states are calculated without spin–orbit coupling, which would split Ir 5d."], "structure": {"cell": {"a": 6.902}, "sites": [["Y", "8c", 0.25, 0.25, 0.25], ["Ir", "4a", 0, 0, 0], ["Pd", "4b", 0.5, 0.5, 0.5]], "relaxed_in": "r²SCAN", "starting_structure": "a calculated one from the Materials Project"}, "values": {"filled_shells": {"Y 4d": {"electrons_per_atom": 2.0, "centre_eV": -2.77, "lower_mark_eV": -4.4, "upper_mark_eV": -0.6}, "Ir 5d": {"electrons_per_atom": 8.1, "centre_eV": -2.58, "lower_mark_eV": -3.8, "upper_mark_eV": -1.7}, "Pd 4d": {"electrons_per_atom": 9.3, "centre_eV": -3.45, "lower_mark_eV": -4.2, "upper_mark_eV": -2.1}}, "states_at_the_fermi_level_per_eV_per_atom": 0.46, "mean_states_per_eV_per_atom_in_ranges_from_the_fermi_level": {"−1.5 to 0 eV": 0.42, "−0.3 to 0 eV": 0.43, "0 to 0.3 eV": 0.53, "0 to 1.5 eV": 0.66}, "shares_at_the_fermi_level_percent": {"Y 4d": 48, "Ir 5d": 15, "Pd 4d": 9, "the rest": 27}, "states_at_the_fermi_level_per_eV_per_atom_of_its_element": {"Y 4d": 0.44, "Ir 5d": 0.28, "Pd 4d": 0.17}}, "ground_state": {"method": "r²SCAN", "program": "our DFT code", "energy_above_hull_meV_per_atom": 0, "magnetic_order": "none"}, "notes_on_the_results": {"notes": ["Within 1.5 eV of the Fermi level the density of states, per eV and atom and averaged over about 0.1 eV, is highest (1.00) at the upper end of that range. Within 1.5 eV of the Fermi level it is lowest (0.14) at −0.65 eV."]}, "run_times": {"this_property": ["Our DFT code, r²SCAN single point with density of states (4 atoms, 9×9×9 k-mesh, 17×17×17 k-mesh for the density of states): 12 s on 4 vCPUs (AMD EPYC)."]}}